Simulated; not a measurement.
{"formula": "Nb2RuPtSn2", "space_group": "I-42d", "property": "relaxed structure and formation energy", "method": {"name": "r²SCAN", "program": "dft", "known_error": "On alloys and other crystals with few anions or none in our tests, it missed measured formation enthalpies by 0.05 eV per atom and volumes by 1.5% on average. Its competing phases and elements may have used one too. Put on one zero, their energies agreed within 0.13 meV per atom in nine of ten, but about one magnetic run in fifty ended in another state."}, "notes": ["A learned potential took the relaxation's first steps, and DFT finished it. No distortion of lower symmetry was looked for, except any that an order of spins or orbitals brings, so the crystal may be unstable against one.", "The values with spin–orbit coupling rest on a further run, with no atom moved. All the others leave it out.", "The hull is built from a list of measured and predicted phases of these elements, in the same method. Most of those were relaxed by a learned potential and then loosely by DFT, which in a few left the potential's cell as it was.", "In our tests the cohesive energies of 22 transition metals missed by 0.4 eV per atom on average, and a compound carries its elements' errors in proportion.", "The formation energy is relative to bcc Nb, hcp Ru, fcc Pt and grey Sn.", "Our list of phases has no other structure of this formula, so none was compared.", "In an intermetallic compound, boride, carbide or silicide of a transition metal, the gap in r²SCAN can be too wide as well as too narrow."], "values": {"formation_energy_eV_per_atom": -0.528, "energy_above_hull_meV_per_atom": 0, "cohesive_energy_eV_per_atom": 5.76, "band_gap_eV": 0.76, "gap_is_direct": false, "least_direct_gap_eV": 0.79, "density_g_per_cm3": 9.98, "volume_Å3_per_atom": 19.95, "magnetic_order": "none", "formation_energy_with_spin_orbit_eV_per_atom": -0.528, "band_gap_with_spin_orbit_eV": 0.73, "least_direct_gap_with_spin_orbit_eV": 0.78, "dimensions_of_bonding": 3, "is_polar": false, "nearest_neighbours_Å": {"Nb–Ru": 2.66, "Ru–Sn": 2.68, "Pt–Sn": 2.7}, "neighbours": {"Nb": "2 Ru at 2.66 Å, 2 Pt at 2.72 Å and 6 Sn at 3.03 to 3.18 Å", "Ru": "4 Nb at 2.66 Å and 4 Sn at 2.68 Å", "Pt": "4 Sn at 2.70 Å and 4 Nb at 2.72 Å", "Sn": "2 Ru at 2.68 Å, 2 Pt at 2.70 Å and 6 Nb at 3.03 to 3.18 Å"}, "lowest_mixture_of_other_formulas": [{"formula": "Nb4Pt5Sn5", "space_group": "I-4", "share_of_atoms": 0.467, "formation_energy_eV_per_atom": -0.611, "structure_is_from": "OQMD"}, {"formula": "Nb2Ru3Sn2", "space_group": "R3m", "share_of_atoms": 0.389, "formation_energy_eV_per_atom": -0.383, "structure_is_from": "OQMD"}, {"formula": "Nb6Sn5", "space_group": "Immm", "share_of_atoms": 0.095, "formation_energy_eV_per_atom": -0.183, "structure_is_from": "the Materials Project"}, {"formula": "Nb3Sn", "space_group": "Pm-3n", "share_of_atoms": 0.049, "formation_energy_eV_per_atom": -0.226, "structure_is_from": "the Materials Project"}], "energy_above_that_mixture_meV_per_atom": -66}, "structure": {"cell": {"a": 6.215, "c": 12.394}, "sites": [["Nb", "8d", 0.241, 0.25, 0.125], ["Ru", "4a", 0, 0, 0], ["Pt", "4b", 0, 0, 0.5], ["Sn", "8d", 0.7531, 0.25, 0.125]], "relaxed_in": "r²SCAN", "before_relaxation": {"source": "a calculated one from the Open Quantum Materials Database", "space_group": "I-42d", "cell": {"a": 6.246, "c": 12.436}, "sites": [["Nb", "8d", 0.2401, 0.25, 0.125], ["Ru", "4a", 0, 0, 0], ["Pt", "4b", 0, 0, 0.5], ["Sn", "8d", 0.7524, 0.25, 0.125]]}}, "notes_on_the_results": {"notes": ["The relaxed crystal is itself among the listed phases, one from OQMD.", "No moments survive from a start with parallel spins.", "The band gap is indirect, from the zone-boundary point k = (0.5, 0.5, 0) to the zone-boundary point k = (0, 0, 1). The least direct gap lies at Γ. Here k is in the reciprocal axes of the conventional cell."]}, "run_times": {"relaxation_and_ground_state": ["The learned potential PET-MAD, first guess at the structure, which DFT may not use (12 atoms): 17 s on 4 vCPUs (AMD EPYC).", "r²SCAN single point, 4 runs (12 atoms): from 12 s (75 k-points) to 22 s (6×6×6 k-mesh) on 4 vCPUs (AMD EPYC), summing to 68 s.", "r²SCAN relaxation (12 atoms, 75 k-points, 5 steps): 25 s on 4 vCPUs (AMD EPYC).", "r²SCAN single point with band energies, 2 runs (12 atoms, 5×5×5 k-mesh): 18 s (bands at 10 k-points) and 33 s (bands at 61 k-points) on 4 vCPUs (AMD EPYC).", "r²SCAN+SOC single point with band energies (12 atoms, 75 k-points, bands at 8 k-points): 19 s on 16 vCPUs (AMD EPYC).", "Together these used 16 vCPU-minutes."]}}